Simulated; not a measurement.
{"formula": "HfO2", "space_group": "P4_2/nmc", "property": "a dopant's or impurity's charge states, levels and formation energy", "of": {"defect": "N on O's site"}, "series": ["Guests on O's site in HfO2 (P4_2/nmc)", "N on O's site in different crystals"], "results": {"r²SCAN": {"method": {"name": "r²SCAN supercell at one k-point, searched from several starting structures in PBEsol, corrected for its size, and set against HSE06's band edges", "program": "VASP 6.6.1 for the supercells and the alignment of the band edges, and our DFT code for the host's permittivities, gap in HSE06 and competing phases, with our own scripts for the search, the relaxations and the size correction", "known_error": "As it's run here, 23 levels of single acceptors were 0.20 eV from measured ones on average, or 48% of their mean depth, and mostly too deep. It gave no value for 1 more, which may be the harder ones. The tests of the method as it's run here weren't blind: the calculation, and our rules for which values count, were refined after results on those cases had been seen, though nothing was fitted to them. With earlier builds and no larger supercell, a blind test missed our pass mark on 15 acceptors, whose depths were 0.20 eV from measured ones on average (75% of the mean depth), and mostly too large. Formation energies were checked only for 8 interstitial 3d metals in Si, and were 0.43 eV (16%) from measured ones on average, and mostly too low.", "formation_energies": "They are VASP's, all shifted by under 0.01 eV, which is our DFT code's difference from it on single points at a charge of −1, each with its own elements. That is because VASP's PAW files here are lighter. At a charge of +5 the shifted energy still lies about 0.34 eV above our DFT code's."}, "values": {"host_band_gap_in_HSE06_eV": 6.37, "stable_charges": [5, 4, 3, 2, 1, -1], "further_charges_may_be_stable": true, "transition_levels": [{"charges": "+5/+4", "above_valence_band_eV": 1.73, "below_conduction_band_eV": 4.63}, {"charges": "+4/+3", "above_valence_band_eV": 1.79, "below_conduction_band_eV": 4.58}, {"charges": "+3/+2", "above_valence_band_eV": 1.93, "below_conduction_band_eV": 4.44}, {"charges": "+2/+1", "above_valence_band_eV": 2.01, "below_conduction_band_eV": 4.36}, {"charges": "+1/-1", "above_valence_band_eV": 2.25, "below_conduction_band_eV": 4.11}], "formation_energy_with_fermi_level_at_valence_band_top_eV": {"+5": -7.55, "+4": -5.82, "+3": -4.03, "+2": -2.1, "+1": -0.09, "0": 2.71, "-1": 4.41}, "growth_for_these_energies": {"favours_the_defect": "most", "chemical_potentials_from_elements_at_0_K_eV": {"N": -1.03, "O": -3.99}, "in_equilibrium_with": ["N₂ gas at 1000 K and 1 bar", "solid Hf₃O₃N₂ from our own calculations"]}, "unpaired_electrons": {"+5": 0, "+4": 1, "+3": 0, "+2": 1, "+1": 0, "-1": 0}}, "bader_charges": {"method": "Bader's partition of r²SCAN's density in our DFT code, on VASP's structures and spins, in units of e. They are usually much smaller than formal charges.", "by_the_cell's_charge": {"+5": {"guest": 0.46, "atom_that_it_replaces": -1.37, "nearest_neighbours": [{"element": "O", "count": 2, "mean_charge": -0.66, "in_the_perfect_crystal": -1.37}]}, "+4": {"guest": 0.07, "atom_that_it_replaces": -1.37, "nearest_neighbours": [{"element": "O", "count": 2, "mean_charge": -0.79, "in_the_perfect_crystal": -1.37}]}, "+3": {"guest": -0.24, "atom_that_it_replaces": -1.37, "nearest_neighbours": [{"element": "O", "count": 2, "mean_charge": -0.9, "in_the_perfect_crystal": -1.37}]}, "+2": {"guest": -0.49, "atom_that_it_replaces": -1.37, "nearest_neighbours": [{"element": "O", "count": 1, "mean_charge": -0.91, "in_the_perfect_crystal": -1.37}]}, "+1": {"guest": -0.99, "atom_that_it_replaces": -1.37, "nearest_neighbours": [{"element": "O", "count": 1, "mean_charge": -0.92, "in_the_perfect_crystal": -1.37}]}, "−1": {"guest": -1.76, "atom_that_it_replaces": -1.37, "nearest_neighbours": [{"element": "Hf", "count": 4, "mean_charge": 2.68, "in_the_perfect_crystal": 2.74}]}}}, "second_code": {"method": "Our DFT code repeated the stable states in r²SCAN as single points on VASP's structures and spins, with its own PAW files and its own energies of the elements. It then searched each for a lower electronic state, with the spin free and the atoms held. The structures, the band edges, any change in a larger supercell and any hydrogen-like estimate are taken from the first calculation, so those aren't checked.", "levels_above_valence_band": {"(+5/+4)": {"VASP_eV": 1.73, "dft_eV": 1.87, "difference_as_percent_of_the_gap": 2.1}, "(+4/+3)": {"VASP_eV": 1.79, "dft_eV": 1.93, "difference_as_percent_of_the_gap": 2.2}, "(+3/+2)": {"VASP_eV": 1.93, "dft_eV": 1.94, "difference_as_percent_of_the_gap": 0.2}, "(+2/+1)": {"VASP_eV": 2.01, "dft_eV": 2.06, "difference_as_percent_of_the_gap": 0.7}, "(+1/−1)": {"VASP_eV": 2.25, "dft_eV": 2.25, "difference_as_percent_of_the_gap": 0.0}}, "formation_energy_from_the_elements_in_mid_gap": {"VASP_eV": 4.19, "dft_eV": 4.19, "difference_as_percent": 0.1}, "search_by_charge": {"+5": "It found no state more than 0.05 eV lower.", "+4": "It found no state more than 0.05 eV lower.", "+3": "It found no state more than 0.05 eV lower.", "+2": "It found no state more than 0.05 eV lower.", "+1": "It found no state more than 0.05 eV lower.", "−1": "It found no state more than 0.05 eV lower."}}, "g0w0": {"method": "Our DFT code ran G₀W₀ from r²SCAN, without spin–orbit coupling, on the host's own cell, with a k-mesh of 4×4×3, and on the defect's closed shells, with the supercell's 60 sites and one k-point. A closed shell's quasiparticle gives the level with the atoms held, and our own code corrects that for the cell's size, taking its charge as a point. VASP's energy of the relaxation that follows is added where an electron leaves, and subtracted where one arrives. A level that takes several electrons at once is the mean of its steps. These levels weren't converged in the cell's size or checked against measurements, and a d or f level can depend strongly on the functional from which G₀W₀ starts.", "host's_gap_eV": 6.73, "levels": {"(+5/+4)": {"r²SCAN's_level_as_percent_of_HSE06's_gap": 27, "G₀W₀'s_level_above_its_valence_band_eV": 1.8, "as_percent_of_its_gap": 27, "steps": [{"from_charge": 5, "to_charge": 4, "G₀W₀'s_level_with_the_atoms_held_eV": 3.65}]}, "(+4/+3)": {"r²SCAN's_level_as_percent_of_HSE06's_gap": 28, "G₀W₀'s_level_above_its_valence_band_eV": 1.81, "as_percent_of_its_gap": 27, "steps": [{"from_charge": 3, "to_charge": 4, "G₀W₀'s_level_with_the_atoms_held_eV": 0.61, "doubt": "Relaxed from its copy nearest the initial structure, the final state lies 0.05 eV higher in this supercell, so the relaxation energy is unsure by at least that difference."}]}, "(+2/+1)": {"r²SCAN's_level_as_percent_of_HSE06's_gap": 32, "G₀W₀'s_level_above_its_valence_band_eV": 2.03, "as_percent_of_its_gap": 30, "steps": [{"from_charge": 1, "to_charge": 2, "G₀W₀'s_level_with_the_atoms_held_eV": 0.84, "r²SCAN's_relaxation_energy_eV": 1.19}]}, "(+1/−1)": {"r²SCAN's_level_as_percent_of_HSE06's_gap": 35, "G₀W₀'s_level_above_its_valence_band_eV": 2.4, "as_percent_of_its_gap": 36, "steps": [{"from_charge": 1, "to_charge": 0, "G₀W₀'s_level_with_the_atoms_held_eV": 6.62, "r²SCAN's_relaxation_energy_eV": 3.4}, {"from_charge": -1, "to_charge": 0, "G₀W₀'s_level_with_the_atoms_held_eV": 0.59, "r²SCAN's_relaxation_energy_eV": 1.0}]}}}}, "HSE06": {"method": {"name": "HSE06 supercell at one k-point, with the atoms relaxed from where r²SCAN left them after a search in PBEsol, and corrected for its size", "program": "Our DFT code, after the semilocal runs in VASP 6.6.1, with our own scripts for the search, the relaxations and the size correction", "known_error": "As it's run here, 22 levels of single acceptors were 0.12 eV from measured ones on average, or 29% of their mean depth. It gave no value for 2 more, which may be the harder ones. The tests of the method as it's run here weren't blind: the calculation, and our rules for which values count, were refined after results on those cases had been seen, though nothing was fitted to them."}, "values": {"host_band_gap_eV": 6.33, "stable_charges": [5, 4, 3, 1, -1], "further_charges_may_be_stable": true, "transition_levels": [{"charges": "+5/+4", "above_valence_band_eV": 1.92, "below_conduction_band_eV": 4.41}, {"charges": "+4/+3", "above_valence_band_eV": 1.99, "below_conduction_band_eV": 4.34}, {"charges": "+3/+1", "above_valence_band_eV": 2.13, "below_conduction_band_eV": 4.2}, {"charges": "+1/-1", "above_valence_band_eV": 2.4, "below_conduction_band_eV": 3.94}]}}, "DD-RSH-CAM": {"method": {"name": "DD-RSH-CAM supercell at one k-point, with the atoms relaxed from where r²SCAN left them after a search in PBEsol, and corrected for its size", "program": "Our DFT code, after the semilocal runs in VASP 6.6.1, with our own scripts for the search, the relaxations and the size correction", "known_error": "As it's run here, 20 levels of single acceptors were 0.53 eV from measured ones on average, or 122% of their mean depth, and mostly too deep. We count that as a miss. It gave no value for 4 more, which may be the harder ones. The tests of the method as it's run here weren't blind: the calculation, and our rules for which values count, were refined after results on those cases had been seen, though nothing was fitted to them."}, "values": {"host_band_gap_eV": 7.35, "stable_charges": [5, 4, 3, 2, 1, -1], "further_charges_may_be_stable": true, "transition_levels": [{"charges": "+5/+4", "above_valence_band_eV": 2.41, "below_conduction_band_eV": 4.94}, {"charges": "+4/+3", "above_valence_band_eV": 2.69, "below_conduction_band_eV": 4.66}, {"charges": "+3/+2", "above_valence_band_eV": 2.78, "below_conduction_band_eV": 4.57}, {"charges": "+2/+1", "above_valence_band_eV": 2.84, "below_conduction_band_eV": 4.5}, {"charges": "+1/-1", "above_valence_band_eV": 3.06, "below_conduction_band_eV": 4.29}]}}}, "formation_energy_from_the_elements_in_mid_gap": {"about": "The guest comes from its element at 0 K, and any atom that it replaces returns to its own, so no compound limits their chemical potentials. The Fermi level is in the middle of HSE06's gap, and each method has its own lowest charge there. The elements have r²SCAN's structures and magnetic orders in each method, but for weak moments and moves worth under 0.05 eV, and any change that r²SCAN found in a larger supercell is added in each. Unless it's noted otherwise, the r²SCAN and rev-vdW-DF2 values are VASP's, shifted by our DFT code's difference from it on single points in r²SCAN. The HSE06 value comes from the same code and supercells as its levels, with no dispersion forces. The rev-vdW-DF2 value comes from single points in VASP on r²SCAN's structures and spins, at each charge within 0.5 eV of the lowest in r²SCAN. HSE06's and rev-vdW-DF2's formation energies haven't been checked against measurements.", "r²SCAN": {"program": "VASP, shifted towards our DFT code", "charge": -1, "energy_eV": 4.19}, "HSE06": {"program": "our DFT code", "charge": -1, "energy_eV": 4.29, "by_charge_with_fermi_level_at_valence_band_top_eV": {"+5": -5.52, "+4": -3.6, "+3": -1.6, "+1": 2.66, "−1": 7.46}}, "rev-vdW-DF2": {"program": "VASP, shifted towards our DFT code", "charge": -1, "energy_eV": 4.08}, "agreement": {"on_the_sign": "they agree", "spread_eV": 0.21, "spread_as_percent_of_the_mean_size": 5}}, "explaining_quantities": {"about": "These are for the first supercell, and the charges that came out stable, except those whose energy is only an estimate. Each functional relaxes from the last one's structure, and stops once it's predicted to gain under 8 meV more (16 in r²SCAN, after its first step), so distances may be a few hundredths of an Å off its own minimum, or still the last one's. One k-point can split bonds that should be equal, by as much as 6% for a soft centre in a narrow gap, and so a splitting of that size doesn't show a real distortion. A guest's move off its site may be false too. Orbitals are Kohn–Sham ones at the supercell's one k-point, which misses the band edges, and count from that functional's own valence-band top with no correction for the cell's charge, so they aren't transition levels. The nearest atoms needn't all be bonded.", "host_band_edges_on_r²SCAN's_structure_with_the_mean_potentials_aligned": {"r²SCAN": {"valence_band_top_eV": 0.0, "conduction_band_bottom_eV": 5.25}, "HSE06": {"valence_band_top_eV": -0.68, "conduction_band_bottom_eV": 5.68}}, "host_static_permittivity_in_r²SCAN_principal_values": [16.7, 175.3, 175.3], "r²SCAN": {"moments_and_shares": "within VASP's atomic spheres", "nearest_atoms_of_the_replaced_atom_Å": {"Hf": [2.05, 2.05, 2.39, 2.39]}, "by_charge": {"+5": {"nearest_atoms_Å": {"O": [2.45], "Hf": [2.12]}, "guest_off_its_site_Å": 1.3, "largest_move_of_a_host_atom_Å": 2.24, "the_cell's_moment_μB": 0, "highest_filled_orbital": {"eV": 0.04, "percent_on_the_guest": 0}, "lowest_empty_orbital": {"eV": 2.18, "percent_on_the_guest": 42}}, "+4": {"nearest_atoms_Å": {"O": [1.36], "Hf": [2.3, 2.48]}, "guest_off_its_site_Å": 0.32, "the_cell's_moment_μB": 1, "moment_on_the_guest_μB": 0.44, "highest_filled_orbital": {"eV": 0.74, "percent_on_the_guest": 35}, "lowest_empty_orbital": {"eV": 2.54, "percent_on_the_guest": 43}}, "+3": {"nearest_atoms_Å": {"O": [1.45], "Hf": [2.1, 2.24]}, "guest_off_its_site_Å": 1.49, "largest_move_of_a_host_atom_Å": 0.85, "the_cell's_moment_μB": 0, "highest_filled_orbital": {"eV": 0.83, "percent_on_the_guest": 35}, "lowest_empty_orbital": {"eV": 5.17, "percent_on_the_guest": 3}}, "+2": {"nearest_atoms_Å": {"O": [1.4, 2.65], "Hf": [2.13, 2.13]}, "largest_move_of_a_host_atom_Å": 0.33, "the_cell's_moment_μB": 1, "moment_on_the_guest_μB": 0.55, "highest_filled_orbital": {"eV": 0.57, "percent_on_the_guest": 31}, "lowest_empty_orbital": {"eV": 2.63, "percent_on_the_guest": 57}}, "+1": {"no_atom_moved_in_this_functional": true, "nearest_atoms_Å": {"O": [1.47], "Hf": [2.08, 2.08, 2.54]}, "guest_off_its_site_Å": 0.01, "largest_move_of_a_host_atom_Å": 1.12, "the_cell's_moment_μB": 0, "highest_filled_orbital": {"eV": 0.81, "percent_on_the_guest": 41}, "lowest_empty_orbital": {"eV": 5.1, "percent_on_the_guest": 7}}, "-1": {"no_atom_moved_in_this_functional": true, "nearest_atoms_Å": {"Hf": [2.04, 2.04, 2.24, 2.24]}, "guest_off_its_site_Å": 0.12, "largest_move_of_a_host_atom_Å": 0.11, "the_cell's_moment_μB": 0, "highest_filled_orbital": {"eV": 0.45, "percent_on_the_guest": 33}, "lowest_empty_orbital": {"eV": 5.42, "percent_on_the_guest": 0}}}}, "HSE06": {"moments_and_shares": "Hirshfeld's and Voronoi's, in our DFT code", "nearest_atoms_of_the_replaced_atom_Å": {"Hf": [2.06, 2.06, 2.38, 2.38]}, "by_charge": {"+5": {"nearest_atoms_Å": {"O": [1.24, 2.46], "Hf": [2.13]}, "guest_off_its_site_Å": 1.29, "largest_move_of_a_host_atom_Å": 2.24, "the_cell's_moment_μB": 0, "highest_filled_orbital": {"eV": 0.07, "percent_on_the_guest": 0}, "lowest_empty_orbital": {"eV": 3.59, "percent_on_the_guest": 43}}, "+4": {"nearest_atoms_Å": {"O": [1.34], "Hf": [2.31, 2.47]}, "guest_off_its_site_Å": 0.31, "largest_move_of_a_host_atom_Å": 1.27, "the_cell's_moment_μB": 1, "moment_on_the_guest_μB": 0.5, "highest_filled_orbital": {"eV": 0.82, "percent_on_the_guest": 38}, "lowest_empty_orbital": {"eV": 3.89, "percent_on_the_guest": 46}}, "+3": {"nearest_atoms_Å": {"O": [1.46], "Hf": [2.11, 2.25]}, "guest_off_its_site_Å": 1.5, "largest_move_of_a_host_atom_Å": 0.86, "the_cell's_moment_μB": 0, "highest_filled_orbital": {"eV": 0.97, "percent_on_the_guest": 42}, "lowest_empty_orbital": {"eV": 6.35, "percent_on_the_guest": 2}}, "+1": {"nearest_atoms_Å": {"O": [1.46], "Hf": [2.09, 2.09, 2.52]}, "guest_off_its_site_Å": 0.01, "largest_move_of_a_host_atom_Å": 1.13, "the_cell's_moment_μB": 0, "highest_filled_orbital": {"eV": 0.96, "percent_on_the_guest": 50}, "lowest_empty_orbital": {"eV": 6.31, "percent_on_the_guest": 10}}, "-1": {"nearest_atoms_Å": {"Hf": [2.04, 2.04, 2.23, 2.23]}, "guest_off_its_site_Å": 0.11, "largest_move_of_a_host_atom_Å": 0.11, "the_cell's_moment_μB": 0, "highest_filled_orbital": {"eV": 0.55, "percent_on_the_guest": 43}, "lowest_empty_orbital": {"eV": 6.59, "percent_on_the_guest": 1}}}}, "DD-RSH-CAM": {"moments_and_shares": "Hirshfeld's and Voronoi's, in our DFT code", "nearest_atoms_of_the_replaced_atom_Å": {"Hf": [2.06, 2.06, 2.38, 2.38]}, "by_charge": {"+5": {"nearest_atoms_Å": {"O": [1.22, 2.47], "Hf": [2.15]}, "guest_off_its_site_Å": 1.28, "largest_move_of_a_host_atom_Å": 2.25, "the_cell's_moment_μB": 0, "highest_filled_orbital": {"eV": 0.03, "percent_on_the_guest": 0}, "lowest_empty_orbital": {"eV": 4.86, "percent_on_the_guest": 44}}, "+4": {"nearest_atoms_Å": {"O": [1.32], "Hf": [2.32, 2.47]}, "guest_off_its_site_Å": 0.32, "largest_move_of_a_host_atom_Å": 1.28, "the_cell's_moment_μB": 1, "moment_on_the_guest_μB": 0.53, "highest_filled_orbital": {"eV": 0.79, "percent_on_the_guest": 38}, "lowest_empty_orbital": {"eV": 5.18, "percent_on_the_guest": 45}}, "+3": {"nearest_atoms_Å": {"Hf": [2.11, 2.24]}, "guest_off_its_site_Å": 1.52, "largest_move_of_a_host_atom_Å": 0.87, "the_cell's_moment_μB": 0, "highest_filled_orbital": {"eV": 1.17, "percent_on_the_guest": 44}, "lowest_empty_orbital": {"eV": 7.37, "percent_on_the_guest": 2}}, "+2": {"nearest_atoms_Å": {"O": [2.65], "Hf": [2.13, 2.13]}, "guest_off_its_site_Å": 1.29, "largest_move_of_a_host_atom_Å": 0.34, "the_cell's_moment_μB": 1, "moment_on_the_guest_μB": 0.71, "highest_filled_orbital": {"eV": 0.69, "percent_on_the_guest": 42}, "lowest_empty_orbital": {"eV": 5.11, "percent_on_the_guest": 61}}, "+1": {"nearest_atoms_Å": {"O": [1.46], "Hf": [2.09, 2.09, 2.52]}, "guest_off_its_site_Å": 0.01, "largest_move_of_a_host_atom_Å": 1.13, "the_cell's_moment_μB": 0, "highest_filled_orbital": {"eV": 1.1, "percent_on_the_guest": 52}, "lowest_empty_orbital": {"eV": 7.32, "percent_on_the_guest": 10}}, "-1": {"nearest_atoms_Å": {"Hf": [2.05, 2.05, 2.24, 2.24]}, "guest_off_its_site_Å": 0.11, "largest_move_of_a_host_atom_Å": 0.11, "the_cell's_moment_μB": 0, "highest_filled_orbital": {"eV": 0.7, "percent_on_the_guest": 47}, "lowest_empty_orbital": {"eV": 7.61, "percent_on_the_guest": 1}}}}}, "structure": {"host": {"relaxed_in": "r²SCAN", "relaxed_by": "our DFT code", "origin_choice": 2, "cell": {"a": 3.576, "c": 5.202}, "sites": [["Hf", "2a", 0.75, 0.25, 0.75], ["O", "4d", 0.25, 0.25, 0.0538]], "starting_structure": "a calculated one from the Materials Project"}, "defect_in_r²SCAN": {"supercell_vectors_Å": [[3.576, 7.153, -5.202], [3.576, 7.153, 5.202], [7.153, -3.576, -5.202]], "the_16_nearest_atoms_from_the_guest_by_charge_Å": {"+5": [["O", 0.74, 0.43, 0.92], ["O", -0.22, -1.24, 0.07], ["Hf", -0.99, 1.0, -1.58], ["O", -2.38, 0.45, 0.36], ["O", -0.66, 2.45, -0.15], ["O", 1.0, 0.76, -2.25], ["Hf", 1.06, -1.58, 1.79], ["O", -0.91, -0.94, -2.55], ["O", 2.65, -1.09, 0.08], ["O", -0.7, -1.07, 2.66], ["Hf", 1.0, 2.61, 1.44], ["O", -0.62, 1.94, 2.46], ["Hf", 2.94, 0.61, -1.27], ["Hf", -2.63, -1.16, 1.7], ["O", 1.14, -3.14, 0.56], ["O", 2.56, 2.31, -0.02]], "+4": [["O", 0.92, 0.97, 0.15], ["O", -0.18, -0.15, -1.34], ["Hf", -0.24, -1.87, 1.31], ["Hf", 1.96, -0.04, -1.52], ["O", -1.94, -1.65, -0.16], ["O", -1.86, 1.81, -0.03], ["O", 1.9, -1.75, -0.41], ["Hf", -0.16, 2.05, 1.64], ["Hf", -2.29, 0.12, -1.34], ["O", 1.52, -1.35, 2.11], ["O", -0.18, 0.32, 2.97], ["O", 3.39, 0.27, 0.06], ["O", -0.07, -3.51, 0.15], ["O", -1.94, -1.71, 2.41], ["O", 1.58, 1.76, -2.67], ["O", 1.77, 1.95, 2.44]], "+3": [["O", 0.57, -0.78, -1.04], ["O", 0.62, -0.46, 1.22], ["Hf", -1.42, -1.04, 1.16], ["Hf", 0.76, 1.13, -1.78], ["O", 2.47, 0.98, -0.2], ["O", -1.19, 0.91, 2.38], ["O", 0.5, 2.76, -0.53], ["O", -1.09, -2.65, -0.05], ["O", -2.79, -0.7, -0.47], ["Hf", 2.68, -0.78, 0.91], ["O", -1.12, 0.97, -2.55], ["Hf", 0.62, -2.76, -1.69], ["Hf", -1.09, 2.94, 1.11], ["O", 0.71, 2.71, 2.05], ["O", 2.39, -2.54, -0.17], ["O", 2.49, 0.86, 2.47]], "+2": [["O", 0.01, 0.0, 1.4], ["Hf", 0.0, -2.12, -0.22], ["Hf", 0.05, 2.12, -0.22], ["O", -1.74, 1.82, 0.83], ["O", 1.79, -1.78, 0.81], ["O", -1.79, -1.9, 0.79], ["O", 1.84, 1.85, 0.81], ["O", -1.56, 1.71, -1.79], ["O", -1.54, -1.73, -1.83], ["O", 1.55, 1.73, -1.83], ["O", 1.58, -1.72, -1.81], ["Hf", -1.86, 0.08, 2.45], ["Hf", 1.91, -0.07, 2.4], ["Hf", -1.85, -0.02, -2.94], ["Hf", 1.89, 0.01, -2.93], ["O", 0.02, 0.01, -3.74]], "+1": [["O", 0.0, 0.0, -1.47], ["Hf", 0.06, 1.81, 1.03], ["Hf", -0.06, -1.81, 1.03], ["Hf", 2.04, -0.03, -1.51], ["Hf", -2.04, 0.03, -1.51], ["O", 0.0, 0.0, 2.61], ["O", -1.86, -1.81, -0.53], ["O", 1.87, 1.81, -0.53], ["O", -1.91, 1.86, -0.54], ["O", 1.91, -1.86, -0.54], ["O", 1.72, -1.84, 2.04], ["O", -1.73, 1.83, 2.04], ["O", 1.84, 1.77, 2.07], ["O", -1.84, -1.77, 2.07], ["O", 0.02, 3.58, -0.03], ["O", -0.03, -3.58, -0.03]], "-1": [["Hf", -0.01, 1.72, 1.1], ["Hf", 0.01, -1.72, 1.09], ["Hf", -1.71, 0.02, -1.45], ["Hf", 1.71, -0.02, -1.45], ["O", 0.0, 0.0, -2.59], ["O", -1.89, -1.79, -0.47], ["O", 1.9, 1.79, -0.47], ["O", -1.88, 1.82, -0.47], ["O", 1.88, -1.83, -0.46], ["O", 0.0, 0.0, 2.69], ["O", -1.77, -1.79, 2.13], ["O", 1.78, 1.79, 2.13], ["O", -1.79, 1.8, 2.14], ["O", 1.79, -1.8, 2.14], ["O", 0.01, 3.54, 0.11], ["O", -0.02, -3.55, 0.11]]}}}, "notes": {"on all the methods": ["Charges from +5 to −1 were calculated, in a supercell of 60 atoms whose images lie 9.5 Å apart. There, at one mean-value k-point, away from Γ, VASP relaxed 121 defect structures with PBEsol, and then, with r²SCAN, the best at each charge that the defect held. A relaxation stops, often at its first step in the second functional, once it is predicted to gain under 4 meV more in the first or 8 meV in the second (16 after its first step), and that gain is counted. One that runs out of steps may have up to 50 meV left. The size correction (after Kumagai and Oba) uses a static permittivity of 17 to 175 by axis. Of the structures in PBEsol, 64 began from random distortions, at charges of +5, +4, +3, +2, +1 and −1, and two of these came to no usable end. Where PBEsol left other forms near the best there, the lowest few were relaxed in r²SCAN too. Last, ten in PBEsol began from the best structure of a nearby charge. That stage, with its finds carried to nearby charges, lowered the first supercell's own state by 0.24 eV at +5 and 0.17 eV at +2.", "With r²SCAN, VASP also ran the states that are stable or nearly so in a larger supercell, of 144 atoms whose images lie 12.6 Å apart, but not every run there finished and came to rest. So they all keep the first cell's energies.", "No charge more positive than +5 was calculated, though it may reach one, so a level may be missing, and the formation energy too high.", "Only the nearest neighbours are listed, so longer bonds may be left out.", "Every value leaves out spin–orbit coupling, which in r²SCAN hardly changes the host's gap.", "The host was relaxed with its symmetry kept. On a coarser k-mesh that both codes took, VASP's gap with the supercell's PAW files differs from our DFT code's in HSE06 by −0.059 eV (−0.9%), and in DD-RSH-CAM by −0.156 eV (−2.1%). The conduction-band bottom is set by our DFT code's gap, so depths below it from VASP's cells would change by as much against VASP's own.", "DD-RSH-CAM's share of exact exchange comes from the electronic permittivity in r²SCAN, and wasn't made self-consistent. Fitted to the screening in the random-phase approximation on r²SCAN's bands, its inverse range is 1.53 Å⁻¹.", "The search can still miss a lower structure. In 91 settled defects of a random sample, twelve further random starting structures at each charge that they held lowered the least energy at some Fermi level by over 0.1 eV in 11, in r²SCAN's first supercell. The median of those falls was 0.4 eV (17% of the gap), and the largest 1.9 eV. Counting unstable charges too, 27 of 424 states fell by over 0.1 eV. This record's values include no such further random structures.", "At a charge of +5 and +2, the stage with random starts replaced the search's earlier state, for a gain of under 0.5 eV. That earlier state didn't go on to any larger supercell or hybrid, where it could be the lower. ", "To scale any error here, 0.1 eV is 1.6% of this crystal's gap in HSE06. The tests and other runs of ours that the methods' notes cite mostly used earlier builds of the programs."], "on r²SCAN": ["Aligned by the mean electrostatic potential, HSE06's valence-band top lies 0.68 eV below r²SCAN's, and its conduction-band bottom 0.43 eV above r²SCAN's, whose gap is 5.25 eV with the supercell's settings. Unless it is said below, a deep level stays put while those edges move, so its depth changes by that edge's shift.", "The level (+1/−1) takes more than one electron at once (negative U), and there the charge 0 lies 0.55 eV higher.", "At a charge of −1, it has 4 Hf at 2.04 to 2.24 Å, where O had 4 Hf at 2.06 to 2.39 Å. At a charge of +1, it has 1 O at 1.47 Å and 4 Hf at 2.08 to 2.54 Å, where O had 4 Hf at 2.06 to 2.39 Å, and one O atom has moved 1.1 Å towards the defect's site. At a charge of +2, with one unpaired electron and 69% of the atoms' spin on one N, it has 1 O at 1.40 Å and 2 Hf at 2.13 Å, where O had 4 Hf at 2.06 to 2.39 Å (of which 2 Hf are now 3.48 Å away), and lies 1.3 Å off the site. At a charge of +4, with one unpaired electron and 54% of the atoms' spin on one N, it has 2 O at 1.36 Å and 1 Hf at 2.48 Å, where O had 4 Hf at 2.06 to 2.39 Å (of which 3 Hf are now 2.30 to 2.65 Å away), and lies 0.3 Å off the site, and 2 O atoms have moved 1.0 to 1.3 Å towards the defect's site.", "At a charge of +5 the correction for the cell's size is 0.8 eV. It takes the charge as a point, and hasn't been tested here at so high a charge, so what rests on that state is less sure than usual.", "N₂ and O₂ are taken as no richer than at 1000 K and 1 bar, and all else is at 0 K. With the Fermi level less than 1.51 eV above the valence-band top, or less than 1.95 eV below the conduction-band bottom, its energy is below zero, so it would form until it had pushed the Fermi level back.", "The charges +4, +3 and +2 are stable by 0.07 eV at most, which is within this method's error, so they may not all be stable. Its structure at a charge of +5 isn't described here, and may differ by bonds that are broken or made. HSE06 often makes so wide a gap too narrow, by a few tenths of an eV or, in the widest, by over 2 eV, so levels may lie further from one edge or both than is given, and one just inside the true gap may be missed. The edges' error also passes into the formation energies of charged states, and of those with a shallow or localised carrier.", "The chemical potentials rest on energies at 0 K in r²SCAN, by our DFT code, of the elements, the host and any competing phases, each relaxed within its symmetry and searched for lower magnetic states in small cells. Those phases were picked from lists of known and predicted crystals by earlier calculations and learned potentials' estimates, so one may have been missed. Unmeasured cells that seem to be only the host with a little of the guest weren't counted.", "The potentials depend on a compound of which our lists have no measured structure. If it isn't really so stable, the defect would usually cost less."], "on HSE06": ["Our DFT code then relaxed the perfect cell and seven of the defect's structures in HSE06, on the same lattice. The perfect cell's atoms moved by up to 0.02 Å, which gained 0.04 eV, and the defect's structures were given the same moves beforehand. The valence-band top and the gap of 6.33 eV are HSE06's by our DFT code for the crystal's own cell, whose atoms were relaxed likewise, but on a k-mesh and with its symmetry kept. That narrowed the gap by 0.03 eV.", "At each structure's end our DFT code searched for a lower electronic state, with the net spin free. The atoms were held in that search, so it can miss a state that is lower only once they have moved. For the states that count it found none more than 0.03 eV lower.", "As the Fermi level rises through the gap, the defect's charge goes from +5 to +4, then +3, then +1, then −1. (+5/+4) lies 1.92 eV above the valence-band top and 4.41 eV below the conduction-band bottom. (+4/+3) lies 1.99 eV above the valence-band top and 4.34 eV below the conduction-band bottom. (+3/+1) lies 2.13 eV above the valence-band top and 4.20 eV below the conduction-band bottom. It takes more than one electron at once, but there the charge +2 lies 0.03 eV higher, so near that a negative U isn't shown. (+1/−1) lies 2.40 eV above the valence-band top and 3.94 eV below the conduction-band bottom. It takes more than one electron at once (negative U), and there the charge 0 lies 0.72 eV higher.", "Counting from the valence-band top, the study from r²SCAN's energies, in HSE06's gap of 6.37 eV on r²SCAN's structure, has (+5/+4) at 1.73 eV; (+4/+3) at 1.79 eV; (+3/+2) at 1.93 eV; (+2/+1) at 2.01 eV; (+1/−1) at 2.25 eV.", "At a charge of −1, it has 4 Hf at 2.04 to 2.23 Å, where O had 4 Hf at 2.07 to 2.37 Å. At a charge of +1, it has 1 O at 1.46 Å and 4 Hf at 2.09 to 2.53 Å, where O had 4 Hf at 2.07 to 2.37 Å, and one O atom has moved 1.1 Å towards the defect's site. At a charge of +5, it has 2 O at 1.24 Å and 1 Hf at 2.13 Å, where O had 4 Hf at 2.07 to 2.37 Å (of which 3 Hf are now 2.61 to 3.26 Å away), and lies 1.3 Å off the site, and one O atom has moved 2.2 Å towards the defect's site.", "The defect's own relaxation in HSE06 gained 0.12 eV at +5, 0.08 eV at +4, 0.04 eV at +3, 0.02 eV at +2, 0.01 eV at +1, 0.02 eV at 0 and 0.01 eV at −1.", "At a charge of +5 the correction for the cell's size is 0.6 eV. It takes the charge as a point, and hasn't been tested here at so high a charge, so what rests on that state is less sure than usual.", "The charge +4 is stable by only 0.04 eV, which is within this method's error, so it may not be stable at all. HSE06 often makes so wide a gap too narrow, by a few tenths of an eV or, in the widest, by over 2 eV, so levels may lie further from one edge or both than is given, and one just inside the true gap may be missed."], "on DD-RSH-CAM": ["Our DFT code then relaxed the perfect cell and seven of the defect's structures in DD-RSH-CAM, on the same lattice. The perfect cell's atoms moved by up to 0.02 Å, which gained 0.02 eV, and the defect's structures were given the same moves beforehand. The valence-band top and the gap of 7.35 eV are DD-RSH-CAM's by our DFT code for the crystal's own cell, whose atoms were relaxed likewise, but on a k-mesh and with its symmetry kept. That narrowed the gap by 0.01 eV. DD-RSH-CAM's share of exact exchange falls from 100% at short range to 21% at long range, which is the inverse of the crystal's electronic permittivity, and is half way between at 0.3 Å. Where a band edge is made of d levels whose shell isn't full, DD-RSH-CAM's gap can be far too wide: by 1 to 3 eV in the monoxides from MnO to NiO (Liu et al., 2020, J. Phys.: Condens. Matter 32, 015502). In our tests it is 0.7 eV too wide in TiO₂, whose shell is empty, and in LiCoO₂, whose cobalt has no moment, it is 6.5 eV where HSE06 gives 4.2.", "At each structure's end our DFT code searched for a lower electronic state, with the net spin free. The atoms were held in that search, so it can miss a state that is lower only once they have moved. For the states that count it found none more than 0.03 eV lower.", "As the Fermi level rises through the gap, the defect's charge goes from +5 to +4, then +3, then +2, then +1, then −1. (+5/+4) lies 2.41 eV above the valence-band top and 4.94 eV below the conduction-band bottom. (+4/+3) lies 2.69 eV above the valence-band top and 4.66 eV below the conduction-band bottom. (+3/+2) lies 2.78 eV above the valence-band top and 4.57 eV below the conduction-band bottom. (+2/+1) lies 2.84 eV above the valence-band top and 4.50 eV below the conduction-band bottom. (+1/−1) lies 3.06 eV above the valence-band top and 4.29 eV below the conduction-band bottom. It takes more than one electron at once (negative U), and there the charge 0 lies 0.64 eV higher.", "Counting from the valence-band top, the study from r²SCAN's energies, in HSE06's gap of 6.4 eV, has (+5/+4) at 1.73 eV; (+4/+3) at 1.79 eV; (+3/+2) at 1.93 eV; (+2/+1) at 2.01 eV; (+1/−1) at 2.25 eV. That puts (+5/+4) 4.63 eV, (+4/+3) 4.58 eV, (+3/+2) 4.43 eV, (+2/+1) 4.36 eV and (+1/−1) 4.11 eV below HSE06's conduction-band bottom.", "At a charge of −1, it has 4 Hf at 2.05 to 2.24 Å, where O had 4 Hf at 2.07 to 2.38 Å. At a charge of +1, it has 1 O at 1.46 Å and 4 Hf at 2.09 to 2.53 Å, where O had 4 Hf at 2.07 to 2.38 Å, and one O atom has moved 1.1 Å towards the defect's site. At a charge of +4, with one unpaired electron and 53% of the atoms' spin on one N, it has 2 O at 1.32 Å and 1 Hf at 2.47 Å, where O had 4 Hf at 2.07 to 2.38 Å (of which 3 Hf are now 2.32 to 2.65 Å away), and lies 0.3 Å off the site, and 2 O atoms have moved 1.1 to 1.3 Å towards the defect's site.", "The defect's own relaxation in DD-RSH-CAM gained 0.19 eV at +5, 0.11 eV at +4, 0.05 eV at +3, 0.03 eV at +2, 0.02 eV at +1, 0.02 eV at 0 and 0.01 eV at −1.", "At a charge of +5 the correction for the cell's size is 0.7 eV. It takes the charge as a point, and hasn't been tested here at so high a charge, so what rests on that state is less sure than usual.", "The charges +3 and +2 are stable by 0.04 eV at most, which is within this method's error, so they may not all be stable."]}, "run_times": ["HSE06 single point, with a search for lower states, in our DFT code (60 atoms): 285 s on 8 vCPUs (AMD EPYC).", "HSE06 relaxation, with a search for lower states, in our DFT code, 8 runs (60 atoms): 189 to 1,341 s each on 8 vCPUs (AMD EPYC, Intel Xeon).", "HSE06 band edges of the host in our DFT code (6 atoms): 10 s on 16 vCPUs (AMD EPYC).", "HSE06 relaxation of the host's own cell in our DFT code (6 atoms): 26 s on 8 vCPUs (Intel Xeon).", "HSE06 band edges of the host in our DFT code (6 atoms): 33 s on 8 vCPUs (Intel Xeon).", "DD-RSH-CAM single point, with a search for lower states, in our DFT code (60 atoms): 470 s on 8 vCPUs (AMD EPYC).", "DD-RSH-CAM relaxation, with a search for lower states, in our DFT code, 8 runs (60 atoms): 292 to 1,607 s each on 8 vCPUs (AMD EPYC, Intel Xeon).", "DD-RSH-CAM band edges of the host in our DFT code (6 atoms): 11 s on 16 vCPUs (AMD EPYC).", "DD-RSH-CAM relaxation of the host's own cell in our DFT code (6 atoms): 35 s on 8 vCPUs (AMD EPYC).", "DD-RSH-CAM band edges of the host in our DFT code (6 atoms): 24 s on 8 vCPUs (AMD EPYC).", "HSE06 single point of a reference in our DFT code, 2 runs (2 atoms): 6 to 10 s each on 8 vCPUs (AMD EPYC).", "r²SCAN single point, with a search for lower states, in our DFT code, 7 runs (60 atoms): 46 to 196 s each on 8 vCPUs (AMD EPYC, Intel Xeon).", "r²SCAN single point of a reference in our DFT code, 2 runs (2 atoms): 3 to 9 s each on 8 vCPUs (AMD EPYC).", "G₀W₀ of the host in our DFT code (6 atoms): 6 s on 16 vCPUs (AMD EPYC).", "G₀W₀ of a doped supercell in our DFT code, 4 runs (60 atoms): 75 to 284 s each on 16 vCPUs (Intel Xeon)."]}